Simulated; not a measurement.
{"material": "amorphous SiO₂/largely crystalline HfO₂ with an oxide layer of 75% Sr and 25% Mo", "family": "dipole layers between amorphous silica and largely crystalline hafnia", "design": {"dopant": "Sr", "codopant": "Mo", "share": 25}, "added_cations_1e14_per_cm2": {"Mo": 1.81, "Sr": 5.44}, "method": "Learned potentials made this structure. NEP89 quenched the two films, and PET-MAD relaxed them, and then, with every mass set to 25 u, melted the middle of the stack at 5000 K, held it at 3200 K for 4.5 ps, cooled it to 1400 K in 9 ps and then to 100 K, and relaxed it. r²SCAN at 500 eV (PAW, Γ point, dipole correction) then relaxed it for up to 12 steps, towards 0.12 eV/Å. Atoms tagged 0 stayed where the potentials put them, and those tagged 2 moved as one body. The undoped stacks' and crystalline oxides' values were calculated beforehand in the DFT code, with the same PAW files. A threshold shift is the vacuum step of a blank, which is the same stack with a layer of HfO₂, less this stack's.", "check_against_measurements": "This method missed its check: for six elements, differences between mean shifts were 0.32 V off, where 0.25 was allowed and predicting no change gives 0.44. That supports a large change's direction, and not its size. The other quantities are unchecked. No measured shift was compared for Mo. Measured with Sr alone, in other stacks: the most negative of five caps of unknown dose (Kirsch et al., Applied Physics Letters, 2008), whose shifts were 0.25 to 0.6 V in size (Sivasubramani et al., VLSI Symposium 2007).", "limits": "There is no silicon channel, gate metal or fixed charge, and the layer was put at the interface by hand. The potentials have no explicit long-range electrostatics. PET-MAD's energies favour large dipoles more than r²SCAN's do, so it probably exaggerates differences between layers. The slab's free faces can set its gap. The melt's height is fixed by an assumed volume for each oxide, which the added thickness mostly repeats.", "note": "This is one small glass. Its step scatters from glass to glass by 0.6 to 1.2 V, depending on the layer, so only the mean of many is a prediction. A state's shares are as the DFT code divides it among the atoms, and another division would give other shares.", "zero_of_the_shifts": "The blank only adds HfO₂ to HfO₂, which should shift nothing, yet its vacuum step lies 0.26 ± 0.05 V from that of the stack with no layer, for an unknown cause. So the zero of these shifts is unsure by about that much, and those from the blank were mostly more negative than the measured ones.", "threshold_shift_of_all_cells_V": {"mean": -0.851, "standard_error": 0.081, "cells": 127, "mean_from_the_stack_with_no_layer": -0.588}, "r2SCAN": {"vacuum_step_hafnia_less_silica_eV": -0.89, "slab_gap_eV": 2.384, "highest_filled_state_shares": {"O": 0.89, "Si": 0.0, "Hf": 0.02, "Sr": 0.09, "Mo": 0.0}, "lowest_empty_state_shares": {"O": 0.41, "Si": 0.0, "Hf": 0.03, "Sr": 0.01, "Mo": 0.55}, "threshold_shift_V": -1.037, "largest_force_left_eV_per_angstrom": 0.091, "dopants": {"Mo": {"effective_coordination_number": 3.95, "oxygen_bond_angstrom": 1.781, "share_of_its_oxygens_on_Si": 0.0, "share_of_its_oxygens_on_Hf": 0.44}, "Sr": {"effective_coordination_number": 4.86, "oxygen_bond_angstrom": 2.499, "share_of_its_oxygens_on_Si": 0.33, "share_of_its_oxygens_on_Hf": 0.46}}, "Si_O_Si_bridges": 47, "oxygens_on_one_Si": 3, "O_O_bonds": 0}, "structure_from_the_learned_potentials": {"cell_angstrom": [10.5, 10.5, 30.0], "elements": "O O O O Si O O Si Si Si O O Si O O O O Si Si O O O O O Si Si O Si O O O O O Si Si Si O Si Si Si Si O O O O O O Si O O O O O O O O O O Si Si Si O O Si O O Si O O O Si O O O O O Hf O O Hf O O O O Hf O O O O O O O Hf O Hf O Hf O O Hf O O Hf Hf Hf Hf O Hf Hf O O Hf O O Hf O O O O O O Hf Hf O Hf O O O O O Hf Hf Hf O O Hf O Hf O O Hf O O O Sr O O O Mo Sr O O O O Mo Sr Sr Sr O O O O Sr O", "tags": "10110100000110001001000101100101011111111000110110010101111011101001000121111222212212211111221112221112111221121212212121112112121222221221122211111111111111111111", "positions_angstrom": [[1.159, 5.705, 10.944], [8.428, 9.501, 7.643], [1.291, 2.549, 9.781], [1.506, 5.733, 13.563], [6.46, 1.243, 6.166], [6.654, 5.189, 12.09], [7.334, 5.438, 5.883], [0.918, 10.482, 6.68], [5.293, 10.36, 8.411], [8.407, 6.592, 6.342], [3.147, 2.494, 6.249], [8.119, 7.095, 11.916], [6.929, 8.042, 11.358], [2.041, 4.934, 6.22], [6.105, 4.55, 8.133], [6.341, 0.931, 7.759], [5.239, 10.42, 10.012], [0.314, 2.493, 8.493], [7.405, 8.448, 8.338], [2.079, 9.76, 10.281], [0.814, 1.424, 7.403], [8.409, 8.034, 5.511], [5.873, 8.886, 7.95], [4.573, 5.135, 10.401], [0.693, 5.272, 7.087], [5.531, 0.035, 11.605], [5.85, 1.602, 12.068], [3.574, 0.929, 6.295], [9.287, 2.164, 8.886], [5.549, 2.828, 9.907], [3.861, 0.274, 7.77], [4.098, 10.128, 12.265], [2.281, 0.068, 5.782], [0.72, 9.345, 9.479], [3.064, 5.704, 14.287], [0.709, 5.038, 12.352], [9.588, 5.065, 12.571], [0.235, 6.305, 9.754], [9.205, 1.198, 10.197], [8.296, 5.272, 11.501], [2.514, 10.18, 11.816], [7.872, 6.982, 7.834], [10.147, 10.115, 5.732], [5.003, 0.852, 5.496], [6.68, 9.481, 12.123], [0.174, 7.915, 9.993], [0.218, 3.897, 7.752], [6.779, 2.464, 10.924], [2.288, 1.32, 11.886], [9.927, 5.966, 6.316], [1.153, 6.205, 8.315], [4.14, 5.57, 12.99], [7.592, 0.254, 5.506], [3.047, 7.024, 15.16], [3.555, 4.084, 8.26], [7.642, 1.112, 10.502], [7.342, 2.754, 14.33], [7.945, 3.587, 11.039], [1.087, 2.267, 11.369], [6.264, 4.364, 6.501], [5.188, 5.789, 11.765], [9.964, 10.293, 9.922], [9.245, 5.649, 10.064], [4.898, 4.13, 9.174], [10.072, 1.702, 11.504], [6.743, 2.852, 6.052], [3.355, 4.049, 6.634], [1.309, 3.526, 12.332], [0.94, 9.397, 7.884], [4.732, 4.597, 5.946], [8.635, 9.6, 6.034], [7.491, 8.512, 9.919], [4.56, 9.56, 22.688], [8.769, 0.252, 14.105], [5.552, 2.37, 18.673], [2.755, 4.268, 20.66], [1.256, 2.182, 16.633], [7.329, 0.814, 24.448], [2.031, 9.558, 22.482], [0.789, 2.56, 24.07], [7.328, 7.816, 24.46], [7.333, 7.22, 15.993], [7.328, 4.309, 24.454], [4.885, 4.314, 24.496], [4.578, 0.753, 19.125], [4.885, 7.808, 24.499], [4.564, 2.562, 22.683], [8.396, 7.806, 20.886], [8.421, 0.81, 20.836], [5.804, 4.39, 20.346], [10.349, 8.244, 14.795], [3.23, 9.507, 18.772], [6.034, 2.561, 24.077], [9.807, 9.56, 22.691], [9.573, 0.993, 19.107], [5.911, 7.797, 20.589], [6.898, 2.675, 20.29], [4.887, 0.813, 24.499], [7.28, 6.069, 22.499], [6.032, 9.56, 24.08], [10.23, 2.516, 15.243], [3.306, 7.83, 20.856], [9.596, 4.272, 18.665], [0.783, 6.061, 24.073], [1.921, 2.422, 20.292], [2.031, 9.566, 20.396], [0.185, 0.736, 17.42], [3.446, 7.811, 22.968], [6.028, 6.062, 24.08], [0.204, 5.7, 19.624], [0.717, 0.51, 20.23], [8.693, 7.812, 22.981], [2.766, 2.114, 18.479], [7.278, 9.562, 22.495], [6.967, 5.968, 20.433], [4.562, 6.063, 22.68], [10.141, 4.314, 24.501], [7.996, 1.115, 16.568], [2.082, 7.814, 24.446], [8.301, 2.615, 18.797], [9.809, 6.064, 22.687], [2.01, 6.157, 20.323], [7.152, 9.565, 20.359], [3.268, 0.826, 20.805], [3.448, 4.312, 22.965], [8.363, 4.349, 20.811], [8.255, 6.061, 18.806], [2.035, 2.563, 22.482], [8.713, 9.539, 18.941], [2.082, 4.308, 24.439], [4.55, 7.879, 19.119], [3.45, 0.811, 22.965], [8.696, 4.313, 22.98], [10.142, 0.812, 24.499], [9.811, 2.564, 22.687], [0.787, 9.558, 24.072], [0.818, 8.01, 20.345], [8.699, 0.812, 22.977], [2.082, 0.809, 24.436], [5.775, 9.586, 18.724], [9.712, 7.58, 19.251], [2.032, 6.067, 22.486], [10.14, 7.809, 24.504], [7.284, 2.567, 22.493], [1.982, 9.183, 15.265], [2.549, 1.288, 15.48], [1.623, 9.446, 12.874], [0.112, 2.815, 19.69], [8.56, 1.759, 15.035], [8.826, 9.242, 16.284], [5.958, 4.764, 16.284], [8.646, 4.824, 16.771], [5.464, 7.35, 11.37], [3.127, 4.323, 15.125], [7.12, 5.823, 16.985], [0.233, 6.074, 15.748], [9.769, 8.942, 12.74], [4.154, 4.296, 17.939], [5.858, 6.411, 18.371], [5.922, 0.785, 20.633], [3.148, 6.413, 18.733], [0.651, 4.017, 17.388], [3.839, 2.452, 13.853], [10.321, 7.717, 17.468]]}, "structure_after_r2SCAN": {"cell_angstrom": [10.5, 10.5, 30.0], "elements": "O O O O Si O O Si Si Si O O Si O O O O Si Si O O O O O Si Si O Si O O O O O Si Si Si O Si Si Si Si O O O O O O Si O O O O O O O O O O Si Si Si O O Si O O Si O O O Si O O O O O Hf O O Hf O O O O Hf O O O O O O O Hf O Hf O Hf O O Hf O O Hf Hf Hf Hf O Hf Hf O O Hf O O Hf O O O O O O Hf Hf O Hf O O O O O Hf Hf Hf O O Hf O Hf O O Hf O O O Sr O O O Mo Sr O O O O Mo Sr Sr Sr O O O O Sr O", "tags": "10110100000110001001000101100101011111111000110110010101111011101001000121111222212212211111221112221112111221121212212121112112121222221221122211111111111111111111", "positions_angstrom": [[1.17, 5.738, 10.93], [8.428, 9.501, 7.643], [1.303, 2.543, 9.771], [1.494, 5.752, 13.545], [6.46, 1.243, 6.166], [6.643, 5.174, 12.086], [7.334, 5.438, 5.883], [0.918, 10.482, 6.68], [5.293, 10.36, 8.411], [8.407, 6.592, 6.342], [3.147, 2.494, 6.249], [8.093, 7.06, 11.879], [6.897, 8.022, 11.349], [2.041, 4.934, 6.22], [6.105, 4.55, 8.133], [6.341, 0.931, 7.759], [5.238, 10.413, 10.005], [0.314, 2.493, 8.493], [7.405, 8.448, 8.338], [2.088, 9.744, 10.27], [0.814, 1.424, 7.403], [8.409, 8.034, 5.511], [5.873, 8.886, 7.95], [4.569, 5.131, 10.394], [0.693, 5.272, 7.087], [5.518, 0.027, 11.595], [5.817, 1.593, 12.047], [3.574, 0.929, 6.295], [9.287, 2.164, 8.886], [5.542, 2.822, 9.901], [3.861, 0.274, 7.77], [4.088, 10.124, 12.248], [2.281, 0.068, 5.782], [0.723, 9.354, 9.476], [3.04, 5.7, 14.28], [0.726, 5.051, 12.323], [9.6, 5.066, 12.551], [0.232, 6.312, 9.741], [9.201, 1.216, 10.205], [8.283, 5.264, 11.483], [2.507, 10.152, 11.817], [7.872, 6.982, 7.834], [10.147, 10.115, 5.732], [5.003, 0.852, 5.496], [6.649, 9.459, 12.113], [0.154, 7.925, 9.973], [0.218, 3.897, 7.752], [6.77, 2.466, 10.931], [2.25, 1.29, 11.888], [9.927, 5.966, 6.316], [1.153, 6.205, 8.315], [4.117, 5.509, 12.981], [7.592, 0.254, 5.506], [3.127, 7.036, 15.116], [3.555, 4.084, 8.26], [7.642, 1.116, 10.514], [7.469, 2.808, 13.835], [7.931, 3.605, 10.991], [1.089, 2.271, 11.359], [6.264, 4.364, 6.501], [5.173, 5.766, 11.774], [9.982, 10.314, 9.936], [9.254, 5.646, 10.046], [4.898, 4.13, 9.174], [10.06, 1.759, 11.496], [6.743, 2.852, 6.052], [3.355, 4.049, 6.634], [1.342, 3.546, 12.291], [0.94, 9.397, 7.884], [4.732, 4.597, 5.946], [8.635, 9.6, 6.034], [7.483, 8.509, 9.921], [4.236, 9.501, 22.39], [8.801, 0.231, 13.766], [5.266, 2.306, 18.356], [2.452, 4.217, 20.388], [1.086, 2.108, 16.462], [7.005, 0.754, 24.15], [1.707, 9.499, 22.184], [0.465, 2.501, 23.772], [7.004, 7.757, 24.162], [7.157, 7.151, 15.674], [7.004, 4.25, 24.156], [4.561, 4.255, 24.198], [4.291, 0.699, 18.816], [4.561, 7.749, 24.201], [4.24, 2.503, 22.385], [8.082, 7.75, 20.586], [8.113, 0.742, 20.538], [5.507, 4.329, 20.03], [10.197, 8.161, 14.578], [2.921, 9.449, 18.445], [5.71, 2.502, 23.779], [9.483, 9.5, 22.393], [9.301, 0.928, 18.845], [5.601, 7.727, 20.265], [6.606, 2.608, 19.983], [4.562, 0.754, 24.201], [6.956, 6.01, 22.201], [5.708, 9.501, 23.782], [10.217, 2.506, 14.936], [3.011, 7.781, 20.551], [9.317, 4.201, 18.405], [0.459, 6.002, 23.775], [1.628, 2.373, 20.029], [1.748, 9.508, 20.099], [-0.053, 0.667, 17.164], [3.121, 7.751, 22.67], [5.704, 6.002, 23.782], [-0.111, 5.645, 19.373], [0.434, 0.451, 19.957], [8.368, 7.753, 22.683], [2.486, 2.071, 18.22], [6.954, 9.503, 22.197], [6.662, 5.905, 20.139], [4.238, 6.003, 22.382], [9.817, 4.255, 24.203], [7.84, 1.158, 16.131], [1.758, 7.754, 24.148], [8.018, 2.528, 18.506], [9.484, 6.005, 22.389], [1.704, 6.103, 20.028], [6.848, 9.497, 20.049], [2.977, 0.767, 20.507], [3.124, 4.252, 22.667], [8.054, 4.284, 20.51], [7.946, 6.0, 18.514], [1.711, 2.504, 22.184], [8.413, 9.484, 18.633], [1.758, 4.248, 24.141], [4.245, 7.816, 18.796], [3.126, 0.752, 22.667], [8.372, 4.254, 22.682], [9.818, 0.753, 24.201], [9.487, 2.505, 22.389], [0.463, 9.499, 23.774], [0.528, 7.966, 20.012], [8.375, 0.753, 22.679], [1.758, 0.749, 24.138], [5.483, 9.524, 18.413], [9.408, 7.514, 18.957], [1.708, 6.008, 22.188], [9.815, 7.75, 24.206], [6.96, 2.507, 22.195], [1.809, 9.064, 15.261], [2.438, 1.223, 15.373], [1.634, 9.386, 12.856], [-0.191, 2.749, 19.46], [8.563, 1.759, 14.65], [8.615, 9.217, 15.959], [5.738, 4.706, 15.93], [8.366, 4.723, 16.523], [5.436, 7.33, 11.375], [3.033, 4.305, 15.105], [6.862, 5.774, 16.678], [-0.193, 5.939, 15.434], [9.809, 8.891, 12.513], [3.887, 4.275, 17.59], [5.564, 6.357, 18.022], [5.619, 0.724, 20.321], [2.845, 6.35, 18.443], [0.392, 3.946, 17.169], [3.752, 2.431, 13.813], [10.016, 7.604, 17.179]]}, "run_times": ["melt and quench of 2 cells with the learned potential PET-MAD, 64 runs (164 atoms): 2,013 to 4,847 s each on 4 vCPUs (AMD EPYC, Intel Xeon).", "r²SCAN relaxation, 128 runs (164 atoms): 104 to 1,006 s each on 16 vCPUs (AMD EPYC, Intel Xeon).", "HSE06 single point, 4 runs (164 atoms): 482 to 941 s each on 16 vCPUs (AMD EPYC, Intel Xeon)."]}